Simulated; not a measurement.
{"material": "amorphous Al₀.₈La₀.₂O₁.₅ on monolayer WSe₂", "family": "amorphous insulators on monolayer channels", "design": {"channel": "WSe2", "host": "Al", "guest": "La", "share": 0.2, "nitrogen": 0}, "what": "one cell of amorphous Al₀.₈La₀.₂O₁.₅", "formula": "Al37La9O69", "method": "Quenched from the melt with the learned potential PET-MAD, which also gave the vibrations, and relaxed with its cell in r²SCAN (our DFT code). The gap with vibrations is from one snapshot, so its difference from the gap at rest is noisy. A gap is at Γ. It passes over one filled level for every 20 anions, and up to as many empty ones that are spread over fewer than ten atoms. Our DFT code is version 0.2.0, and VASP is version 6.6.1, in our patched build r10. PET-MAD gives forces in two ways, as the gradient of its energy and by a quicker direct prediction, which needn't agree with it. This cell was quenched with the gradient, and the glasses in the method's own check against measurements with the direct forces. The optical permittivity is from r²SCAN in VASP.", "check_against_measurements": {"summary": "This method failed its check, against 20 barriers for holes by photoemission on MoS₂ and WS₂ of one or more layers. A change of insulator was 1.31 eV off (root mean square), where 0.5 was allowed and predicting no change gives 1.28. The values were 1.0 eV off, and the worst, one each of TiO₂ and ZnO, 2.5 eV. Three changes of channel on silica were 0.95 eV off, against 0.57. Six conduction edges by internal photoemission were from 0.4 eV too low to 1.4 eV too high. These figures are from before hydrogen was tethered to the anions in the melt. The channel's gap, which the barrier for electrons subtracts, is unchecked, as are the density, the permittivity and the bonds.", "properties": {}}, "caveats": ["By our own rule, a cell is partly crystallised if its cations' strongest Bragg peak is over half a perfect crystal's. Glassy ones have 0.15 to 0.4 of it, and some lie between.", "The hybrid's gaps of these glasses can miss those of real films by about 2 eV either way. Silica's is 9.9 eV against a measured 8.9 (Afanas'ev and Stesmans, 2000)."], "quench_ps": 13.8, "partly_crystallised": false, "density_g_cm3": 3.81, "optical_permittivity_zz": 2.961, "gap_ev": {"r2scan": 4.172, "hse06": 5.242, "dielectric_dependent_pbe0": 6.819, "dielectric_dependent_pbe0_with_vibrations": 6.611}, "cations": {"Al": {"anions_around": 4.351, "median_bond_angstrom": 1.795}, "La": {"anions_around": 7.333, "median_bond_angstrom": 2.524}}, "largest_force_left_ev_angstrom": 0.049, "structure_from_learned_potential": {"lattice_angstrom": [[11.375, 0.0, 0.0], [0.0, 11.375, 0.0], [0.0, 0.0, 11.375]], "sites_fractional": [["La", 0.5064, 0.0833, 0.5557], ["Al", 0.8506, 0.1287, 0.1549], ["Al", 0.8371, 0.4412, 0.9219], ["Al", 0.8493, 0.5353, 0.4119], ["Al", 0.72, 0.9271, 0.8408], ["O", 0.5758, 0.0711, 0.1357], ["O", 0.5583, 0.4161, 0.4451], ["O", 0.4531, 0.8987, 0.1889], ["Al", 0.9621, 0.7716, 0.5059], ["La", 0.6012, 0.2113, 0.9959], ["O", 0.393, 0.1854, 0.9663], ["O", 0.2215, 0.9525, 0.3167], ["Al", 0.5314, 0.9509, 0.0402], ["O", 0.0101, 0.2334, 0.9147], ["O", 0.4759, 0.5026, 0.2713], ["O", 0.303, 0.715, 0.3954], ["O", 0.61, 0.0074, 0.9136], ["O", 0.4213, 0.2541, 0.6323], ["O", 0.2711, 0.1013, 0.528], ["Al", 0.8875, 0.8841, 0.2604], ["O", 0.2689, 0.4261, 0.6077], ["Al", 0.5328, 0.4818, 0.1273], ["Al", 0.685, 0.3345, 0.4815], ["Al", 0.1362, 0.2258, 0.8201], ["O", 0.8194, 0.2614, 0.2365], ["O", 0.8271, 0.7555, 0.1908], ["La", 0.994, 0.6266, 0.1246], ["O", 0.3613, 0.5266, 0.7951], ["O", 0.8054, 0.5838, 0.9731], ["Al", 0.0358, 0.2869, 0.0858], ["O", 0.0036, 0.1437, 0.1407], ["Al", 0.2807, 0.6171, 0.2695], ["Al", 0.7642, 0.0742, 0.4144], ["O", 0.3978, 0.0166, 0.7374], ["O", 0.8021, 0.1391, 0.0106], ["O", 0.4725, 0.8715, 0.5344], ["O", 0.8176, 0.023, 0.2593], ["Al", 0.112, 0.0514, 0.2115], ["O", 0.1747, 0.1722, 0.2962], ["Al", 0.6793, 0.6901, 0.9787], ["O", 0.6347, 0.9744, 0.3758], ["Al", 0.8785, 0.9823, 0.6513], ["O", 0.8379, 0.0264, 0.7998], ["Al", 0.1587, 0.3302, 0.3417], ["Al", 0.2732, 0.2679, 0.5748], ["O", 0.8781, 0.4799, 0.7763], ["O", 0.4296, 0.0903, 0.3543], ["O", 0.6621, 0.1908, 0.4465], ["O", 0.1034, 0.8242, 0.4912], ["Al", 0.9301, 0.2859, 0.3597], ["Al", 0.7204, 0.6578, 0.2487], ["O", 0.3033, 0.3002, 0.4179], ["O", 0.6554, 0.3871, 0.1055], ["O", 0.0129, 0.0441, 0.6162], ["O", 0.1989, 0.0855, 0.8417], ["O", 0.0568, 0.3061, 0.4612], ["Al", 0.5282, 0.0109, 0.272], ["La", 0.67, 0.8194, 0.5084], ["O", 0.7675, 0.3077, 0.865], ["O", 0.2499, 0.4649, 0.2877], ["O", 0.901, 0.2344, 0.6927], ["O", 0.7619, 0.0042, 0.5564], ["O", 0.5636, 0.6344, 0.8847], ["O", 0.6867, 0.3713, 0.6326], ["O", 0.3716, 0.6813, 0.1599], ["La", 0.2561, 0.8549, 0.09], ["O", 0.5807, 0.7195, 0.3086], ["O", 0.1707, 0.5381, 0.0195], ["Al", 0.8107, 0.3538, 0.7157], ["Al", 0.3103, 0.1949, 0.1022], ["Al", 0.3476, 0.0684, 0.8747], ["O", 0.8676, 0.8377, 0.4053], ["O", 0.0602, 0.7375, 0.9602], ["O", 0.4142, 0.4716, 0.0199], ["O", 0.8279, 0.3864, 0.4359], ["O", 0.235, 0.0583, 0.1095], ["O", 0.9099, 0.8244, 0.6468], ["Al", 0.0044, 0.197, 0.5737], ["Al", 0.4208, 0.5932, 0.9176], ["Al", 0.3829, 0.745, 0.5254], ["Al", 0.5089, 0.7508, 0.1751], ["O", 0.5852, 0.805, 0.045], ["O", 0.6498, 0.8666, 0.7157], ["O", 0.4881, 0.6282, 0.5255], ["La", 0.4813, 0.4426, 0.6471], ["O", 0.0296, 0.9152, 0.2058], ["O", 0.4075, 0.2853, 0.1855], ["O", 0.7741, 0.7958, 0.9036], ["O", 0.3923, 0.9431, 0.9604], ["O", 0.1232, 0.59, 0.7773], ["O", 0.9023, 0.1562, 0.4405], ["O", 0.305, 0.7748, 0.6554], ["Al", 0.5555, 0.5693, 0.3976], ["Al", 0.1759, 0.6487, 0.9088], ["Al", 0.3869, 0.3751, 0.3098], ["Al", 0.2226, 0.4771, 0.7413], ["O", 0.3169, 0.7118, 0.9259], ["O", 0.1488, 0.7058, 0.2425], ["O", 0.1392, 0.2348, 0.6638], ["O", 0.2135, 0.3615, 0.8511], ["O", 0.8313, 0.5288, 0.2452], ["O", 0.7122, 0.6036, 0.4093], ["O", 0.6232, 0.6132, 0.1237], ["Al", 0.178, 0.8107, 0.3614], ["Al", 0.2595, 0.4151, 0.9934], ["O", 0.9448, 0.62, 0.4889], ["O", 0.0303, 0.354, 0.2452], ["Al", 0.8715, 0.1714, 0.8686], ["La", 0.4614, 0.8273, 0.778], ["Al", 0.7988, 0.3958, 0.1661], ["Al", 0.2803, 0.0891, 0.3753], ["La", 0.1948, 0.9608, 0.6502], ["La", 0.9217, 0.6846, 0.7999], ["O", 0.9131, 0.3956, 0.0528], ["O", 0.1941, 0.2995, 0.0728]]}, "structure_after_r2scan": {"lattice_angstrom": [[11.23, -0.258, -0.008], [-0.258, 11.394, -0.284], [-0.008, -0.284, 11.431]], "sites_fractional": [["La", 0.5032, 0.085, 0.5539], ["Al", 0.8413, 0.1258, 0.1505], ["Al", 0.8386, 0.4411, 0.9228], ["Al", 0.8471, 0.5387, 0.4092], ["Al", 0.7276, 0.9176, 0.8409], ["O", 0.5838, 0.0712, 0.1359], ["O", 0.5435, 0.4121, 0.4381], ["O", 0.459, 0.896, 0.1865], ["Al", 0.9614, 0.7787, 0.505], ["La", 0.6012, 0.2053, 0.9927], ["O", 0.3915, 0.191, 0.9668], ["O", 0.2389, 0.9357, 0.3167], ["Al", 0.5346, 0.944, 0.0418], ["O", 0.0095, 0.2371, 0.9115], ["O", 0.4741, 0.5098, 0.2731], ["O", 0.3035, 0.7053, 0.4024], ["O", 0.6124, 0.9907, 0.9129], ["O", 0.4282, 0.2605, 0.6355], ["O", 0.2771, 0.0974, 0.5266], ["Al", 0.8887, 0.8866, 0.2581], ["O", 0.2768, 0.4253, 0.6078], ["Al", 0.5254, 0.4703, 0.1302], ["Al", 0.6759, 0.3379, 0.4757], ["Al", 0.1348, 0.2245, 0.8157], ["O", 0.8152, 0.2601, 0.2327], ["O", 0.8245, 0.7553, 0.1871], ["La", 0.9896, 0.6345, 0.1171], ["O", 0.3585, 0.532, 0.7994], ["O", 0.8111, 0.5846, 0.9757], ["Al", 0.034, 0.2899, 0.0852], ["O", 0.9966, 0.1442, 0.1272], ["Al", 0.2798, 0.6085, 0.2724], ["Al", 0.7607, 0.0752, 0.4147], ["O", 0.3966, 0.0194, 0.7438], ["O", 0.7978, 0.1416, 0.0061], ["O", 0.4695, 0.8731, 0.5401], ["O", 0.8173, 0.0212, 0.2546], ["Al", 0.1007, 0.0606, 0.1967], ["O", 0.159, 0.1594, 0.309], ["Al", 0.6847, 0.6872, 0.9791], ["O", 0.631, 0.9745, 0.375], ["Al", 0.8773, 0.9868, 0.6487], ["O", 0.8389, 0.0274, 0.798], ["Al", 0.1594, 0.3275, 0.3479], ["Al", 0.2798, 0.2668, 0.5748], ["O", 0.8775, 0.4789, 0.7787], ["O", 0.4297, 0.0965, 0.3491], ["O", 0.6592, 0.1912, 0.4441], ["O", 0.1085, 0.826, 0.4931], ["Al", 0.9268, 0.2887, 0.3598], ["Al", 0.7188, 0.6552, 0.2469], ["O", 0.3033, 0.2919, 0.4184], ["O", 0.6542, 0.3847, 0.1046], ["O", 0.0125, 0.0475, 0.6053], ["O", 0.1925, 0.0863, 0.8404], ["O", 0.0535, 0.3153, 0.4652], ["Al", 0.5303, 0.0159, 0.2706], ["La", 0.6667, 0.8212, 0.5059], ["O", 0.7651, 0.3045, 0.8602], ["O", 0.2541, 0.4581, 0.3012], ["O", 0.899, 0.2351, 0.6862], ["O", 0.7579, 0.01, 0.5572], ["O", 0.5721, 0.6255, 0.8783], ["O", 0.6862, 0.377, 0.6274], ["O", 0.3673, 0.6788, 0.1658], ["La", 0.2574, 0.8553, 0.1037], ["O", 0.584, 0.7224, 0.3098], ["O", 0.1671, 0.5395, 0.0176], ["Al", 0.8086, 0.351, 0.7116], ["Al", 0.3132, 0.2058, 0.1023], ["Al", 0.3404, 0.0664, 0.8812], ["O", 0.8727, 0.842, 0.4022], ["O", 0.0695, 0.7402, 0.9581], ["O", 0.4121, 0.4724, 0.0179], ["O", 0.821, 0.3902, 0.4283], ["O", 0.2365, 0.0672, 0.1144], ["O", 0.9101, 0.8311, 0.6464], ["Al", 0.0034, 0.1996, 0.5678], ["Al", 0.4273, 0.5958, 0.9234], ["Al", 0.3799, 0.7421, 0.5334], ["Al", 0.5108, 0.7463, 0.176], ["O", 0.5864, 0.7986, 0.045], ["O", 0.6557, 0.8522, 0.7151], ["O", 0.4909, 0.633, 0.5305], ["La", 0.4858, 0.4551, 0.6558], ["O", 0.031, 0.9175, 0.1969], ["O", 0.4171, 0.2978, 0.1871], ["O", 0.7834, 0.7931, 0.9046], ["O", 0.3898, 0.9484, 0.9658], ["O", 0.1227, 0.5842, 0.7778], ["O", 0.8995, 0.1595, 0.4364], ["O", 0.3002, 0.7739, 0.6615], ["Al", 0.5515, 0.5735, 0.3988], ["Al", 0.1819, 0.6472, 0.9092], ["Al", 0.3987, 0.3752, 0.3263], ["Al", 0.2209, 0.4732, 0.74], ["O", 0.3261, 0.7133, 0.9342], ["O", 0.1461, 0.6964, 0.2492], ["O", 0.1427, 0.2347, 0.6605], ["O", 0.2138, 0.3616, 0.8491], ["O", 0.832, 0.5312, 0.2451], ["O", 0.7087, 0.6024, 0.4077], ["O", 0.619, 0.6084, 0.1218], ["Al", 0.1874, 0.802, 0.3674], ["Al", 0.2559, 0.4189, 0.9918], ["O", 0.9398, 0.6267, 0.4954], ["O", 0.0321, 0.3473, 0.2476], ["Al", 0.8682, 0.1735, 0.8674], ["La", 0.4613, 0.8322, 0.7824], ["Al", 0.7987, 0.3933, 0.1666], ["Al", 0.2775, 0.0831, 0.3719], ["La", 0.1939, 0.9633, 0.6494], ["La", 0.927, 0.6841, 0.7928], ["O", 0.9132, 0.3973, 0.0534], ["O", 0.1956, 0.3038, 0.0739]]}, "run_times": ["r²SCAN and HSE06 on the channel in our DFT code, 2 runs (3 to 12 atoms): 24 to 45 s each on 16 vCPUs (AMD EPYC, Intel Xeon).", "melt and quench of the film with PET-MAD, 16 runs (147 atoms): 1,744 to 4,597 s each on 4 vCPUs (AMD EPYC).", "relaxation of the sheet on the film with PET-MAD and D3, 16 runs (183 atoms): 332 to 1,284 s each on 4 vCPUs (AMD EPYC, Intel Xeon).", "r²SCAN+rVV10 relaxation of the stack in our DFT code, 16 runs (183 atoms): 75 to 188 s each on 16 vCPUs (AMD EPYC, Intel Xeon).", "melt, quench and vibrations of the glass with PET-MAD, on its energy's gradient, 6 runs (115 atoms): 4,424 to 4,764 s each on 4 vCPUs (AMD EPYC).", "r²SCAN relaxation of the glass in our DFT code, 6 runs (115 atoms): 152 to 346 s each on 16 vCPUs (Intel Xeon).", "levels of the glass in our DFT code, once with HSE06 and twice with dielectric-dependent PBE0, 6 runs (115 atoms): 181 to 581 s each on 16 vCPUs (AMD EPYC, Intel Xeon)."]}